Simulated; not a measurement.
{"formula": "Ag2GeTeO6", "space_group": "R3", "property": "piezoelectric response", "method": {"name": "r²SCAN, from the Berry phases and stresses of strained cells, the Born charges and the vibrations at Γ, at 0 K", "program": "dft", "known_error": "In our tests of r²SCAN on three crystals like wurtzite, d₃₃ was 2 to 20% from the measured one, and a soft crystal's coefficients, or those whose electrons' and atoms' parts largely cancel, can be much further off."}, "notes": ["The coefficients are the independent ones of one domain, in Voigt's notation, with x along a and y in the plane of a and b. e is for a held strain, and d for a free crystal. Both change sign in the inverted crystal.", "The values leave out spin–orbit coupling.", "The remaining notes are on the crystal's structure and ground state.", "r²SCAN puts Cu's and Ag's filled d levels too high, so such a compound's gap is typically 0.8 to 1.5 eV too narrow, and can close."], "structure": {"cell": {"a": 5.115, "c": 17.043}, "sites": [["Ag", "3a", 0, 0, 0], ["Ag", "3a", 0, 0, 0.2862], ["Ge", "3a", 0, 0, 0.4788], ["Te", "3a", 0, 0, 0.8062], ["O", "9b", 0.0096, 0.3891, 0.0786], ["O", "9b", 0.0504, 0.7169, 0.5388]], "relaxed_in": "r²SCAN", "starting_structure": "a calculated one, made by putting other elements into a structure from the Materials Project or the Crystallography Open Database and relaxing it with the learned potential PET-OMat"}, "values": {"largest_longitudinal_e_C_per_m2": null, "largest_longitudinal_d_pC_per_N": null, "largest_shear_d_pC_per_N": null, "size_of_hydrostatic_d_pC_per_N": null, "largest_longitudinal_g_mV_m_per_N": null, "largest_thickness_coupling_k2_percent": null, "largest_shear_thickness_coupling_k2_percent": null, "largest_clamped_film_e31f_C_per_m2": null, "largest_harvesting_figure_GPa": null, "e_C_per_m2": null, "d_pC_per_N": null}, "ground_state": {"method": "r²SCAN", "program": "dft", "energy_above_hull_meV_per_atom": 0, "magnetic_order": "none"}, "notes_on_the_results": {"notes": ["No reliable coefficients were found. With the atoms free, the lowest eigenvalue of the elastic constants, which counts a shear's constant twice, is −0.7 GPa. That rests on soft vibrations, a small error in which would change it greatly, so the calculation can't tell whether the crystal is mechanically stable. The lowest eigenvalue belongs to a strain in the proportions ε₁ = −0.1, ε₂ = 0.1, ε₄ = 1, with x along a and y in the plane of a and b. What the strained cells gave in r²SCAN follows. Those numbers are for a cell that is held in this shape, and don't count as results. Elastic constants, with the atoms free and no field: C₁₁ = 223, C₁₂ = 110, C₁₃ = 68.7, C₃₃ = 149, C₄₄ = 0.2, C₁₄ = 5.7 and C₁₅ = 0.7 GPa. Piezoelectric stress coefficients, with x along a and y in the plane of a and b: e₁₁ = 0.00, e₁₄ = 0.00, e₁₅ = 0.06, e₂₂ = −0.07, e₃₁ = 0.05 and e₃₃ = 0.03 C/m²."]}, "run_times": {"this_property": ["r²SCAN DFPT Γ-point phonons, permittivity and Born charges with their ground state (10 atoms, 196 k-points, further k-points of its own for the field's response): 1.8 min on 4 vCPUs (AMD EPYC 9R45).", "r²SCAN single point with Berry-phase polarisation, 5 runs (10 atoms, 9×9×9 k-mesh): 11 to 45 s each on 16 vCPUs (AMD EPYC), summing to 2.2 min.", "Together these used 43 vCPU-minutes."]}}